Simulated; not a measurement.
{"formula": "C12H9BrClN3O3", "space_group": "Cc", "property": "electric field gradients and quadrupole couplings", "method": {"name": "r²SCAN+rVV10", "program": "dft", "known_error": "In our tests on 74 crystals, 83 quadrupole couplings of various elements lay typically 10% from the measured ones, and within 25% four times in five, though small ones can be far off."}, "notes": ["The gradients are for atoms at rest. Vzz is the tensor's principal value of largest size. A coupling is the size of eQVzz/h, for the isotope's tabulated quadrupole moment Q (Stone, IAEA, INDC(NDS)-0833, 2021). A site's number counts its element's sites in the structure's order.", "Our tests had no ²H, and no ¹⁴N in a molecule. Where water or a CH₃, NH₃ or NH₄ group turns, a measured coupling is an average, and can be far smaller.", "The remaining notes are on the crystal's structure and ground state.", "In a crystal of molecules, the gap in r²SCAN+rVV10 was typically 35 to 45% narrower than by G₀W₀ in our tests."], "caution": "Some of these results are doubtful; see the notes after them.", "values": {"sites": {"C1": {"Vzz_1e21_V_per_m2": -3.51, "asymmetry": 0.43}, "C2": {"Vzz_1e21_V_per_m2": 1.55, "asymmetry": 0.55}, "C3": {"Vzz_1e21_V_per_m2": 1.98, "asymmetry": 0.48}, "C4": {"Vzz_1e21_V_per_m2": 1.94, "asymmetry": 0.53}, "C5": {"Vzz_1e21_V_per_m2": 3.79, "asymmetry": 0.05}, "C6": {"Vzz_1e21_V_per_m2": 4.42, "asymmetry": 0.1}, "C7": {"Vzz_1e21_V_per_m2": 2.95, "asymmetry": 0.06}, "C8": {"Vzz_1e21_V_per_m2": 3.6, "asymmetry": 0.19}, "C9": {"Vzz_1e21_V_per_m2": 1.29, "asymmetry": 0.18}, "C10": {"Vzz_1e21_V_per_m2": 2.69, "asymmetry": 0.33}, "C11": {"Vzz_1e21_V_per_m2": 3.23, "asymmetry": 0.23}, "C12": {"Vzz_1e21_V_per_m2": -2.55, "asymmetry": 0.06}, "H1": {"Vzz_1e21_V_per_m2": 2.84, "asymmetry": 0.05, "isotope": "2H", "quadrupole_coupling_size_MHz": 0.196, "highest_NQR_line_MHz": 0.149}, "H2": {"Vzz_1e21_V_per_m2": 2.88, "asymmetry": 0.04, "isotope": "2H", "quadrupole_coupling_size_MHz": 0.199, "highest_NQR_line_MHz": 0.152}, "H3": {"Vzz_1e21_V_per_m2": 2.68, "asymmetry": 0.11, "isotope": "2H", "quadrupole_coupling_size_MHz": 0.185, "highest_NQR_line_MHz": 0.144}, "H4": {"Vzz_1e21_V_per_m2": 2.6, "asymmetry": 0.1, "isotope": "2H", "quadrupole_coupling_size_MHz": 0.18, "highest_NQR_line_MHz": 0.139}, "H5": {"Vzz_1e21_V_per_m2": 2.72, "asymmetry": 0.01, "isotope": "2H", "quadrupole_coupling_size_MHz": 0.188, "highest_NQR_line_MHz": 0.141}, "H6": {"Vzz_1e21_V_per_m2": 2.73, "asymmetry": 0.03, "isotope": "2H", "quadrupole_coupling_size_MHz": 0.188, "highest_NQR_line_MHz": 0.143}, "H7": {"Vzz_1e21_V_per_m2": 2.84, "asymmetry": 0.07, "isotope": "2H", "quadrupole_coupling_size_MHz": 0.196, "highest_NQR_line_MHz": 0.151}, "H8": {"Vzz_1e21_V_per_m2": 2.84, "asymmetry": 0.08, "isotope": "2H", "quadrupole_coupling_size_MHz": 0.196, "highest_NQR_line_MHz": 0.151}, "H9": {"Vzz_1e21_V_per_m2": 2.86, "asymmetry": 0.04, "isotope": "2H", "quadrupole_coupling_size_MHz": 0.197, "highest_NQR_line_MHz": 0.15}, "O1": {"Vzz_1e21_V_per_m2": -18.2, "asymmetry": 0.34, "isotope": "17O", "quadrupole_coupling_size_MHz": 11.3, "highest_NQR_line_MHz": 3.31}, "O2": {"Vzz_1e21_V_per_m2": -21.4, "asymmetry": 0.85, "isotope": "17O", "quadrupole_coupling_size_MHz": 13.3, "highest_NQR_line_MHz": 3.59}, "O3": {"Vzz_1e21_V_per_m2": -21.8, "asymmetry": 0.78, "isotope": "17O", "quadrupole_coupling_size_MHz": 13.5, "highest_NQR_line_MHz": 3.7}, "N1": {"Vzz_1e21_V_per_m2": -7.34, "asymmetry": 0.25, "isotope": "14N", "quadrupole_coupling_size_MHz": 3.63, "highest_NQR_line_MHz": 2.94}, "N2": {"Vzz_1e21_V_per_m2": -1.78, "asymmetry": 0.7, "isotope": "14N", "quadrupole_coupling_size_MHz": 0.882, "highest_NQR_line_MHz": 0.817}, "N3": {"Vzz_1e21_V_per_m2": -5.82, "asymmetry": 0.16, "isotope": "14N", "quadrupole_coupling_size_MHz": 2.88, "highest_NQR_line_MHz": 2.27}, "Br": {"Vzz_1e21_V_per_m2": 83.3, "asymmetry": 0.17, "isotope": "79Br", "quadrupole_coupling_size_MHz": 622, "highest_NQR_line_MHz": 312}, "Cl": {"Vzz_1e21_V_per_m2": 36.2, "asymmetry": 0.24, "Vzz_axis": "towards a neighbouring C", "isotope": "35Cl", "quadrupole_coupling_size_MHz": 71.4, "highest_NQR_line_MHz": 36.0}}}, "structure": {"cell": {"a": 8.317, "b": 23.512, "c": 7.231, "beta": 118.94}, "sites": [["C", "4a", 0, 0.0026, 0], ["C", "4a", 0.0217, 0.0622, 0.018], ["C", "4a", 0.0365, 0.3341, 0.7531], ["C", "4a", 0.1847, 0.313, 0.9343], ["C", "4a", 0.1839, 0.4878, 0.2314], ["C", "4a", 0.1971, 0.0904, 0.162], ["C", "4a", 0.2018, 0.4289, 0.2449], ["C", "4a", 0.2039, 0.1556, 0.1413], ["C", "4a", 0.3257, 0.2221, 0.5504], ["C", "4a", 0.3333, 0.4782, 0.8583], ["C", "4a", 0.368, 0.4046, 0.386], ["C", "4a", 0.4499, 0.2028, 0.4712], ["H", "4a", 0.0538, 0.4932, 0.6208], ["H", "4a", 0.0857, 0.4026, 0.1423], ["H", "4a", 0.111, 0.1762, 0.1872], ["H", "4a", 0.1611, 0.1678, 0.9783], ["H", "4a", 0.2339, 0.2551, 0.4465], ["H", "4a", 0.2404, 0.1878, 0.5571], ["H", "4a", 0.3234, 0.4323, 0.8475], ["H", "4a", 0.3779, 0.3586, 0.3935], ["H", "4a", 0.4077, 0.2397, 0.7078], ["O", "4a", 0.3339, 0.0659, 0.2911], ["O", "4a", 0.4113, 0.3359, 0.8577], ["O", "4a", 0.4853, 0.2933, 0.156], ["N", "4a", 0.1289, 0.2903, 0.0669], ["N", "4a", 0.3708, 0.314, 0.9858], ["N", "4a", 0.3875, 0.1761, 0.2783], ["Br", "4a", 0.0181, 0.3665, 0.5121], ["Cl", "4a", 0.1767, 0.0443, 0.6478]], "relaxed_in": "r²SCAN+rVV10", "starting_structure": "a measured one from the Crystallography Open Database"}, "ground_state": {"method": "r²SCAN+rVV10", "program": "dft", "energy_above_hull_meV_per_atom": 416, "magnetic_order": "none"}, "notes_on_the_results": {"notes": ["By Löwdin's projections, Cl's p orbital along the axis of Vzz holds 1.27 electrons, and the two across it 1.93 each on average. These counts move charge from anions to cations, so they compare only between sites with like neighbours, and to about 0.03 electron. In our tests such counts followed large changes of a gradient, but not always those of about 10%.", "Where the asymmetry is near 1, Vzz's sign and axis say little.", "The remaining notes are on the crystal's structure and ground state.", "Its volume ends 6% smaller than in the measured structure from which it began. The calculation leaves out thermal and zero-point expansion."]}, "run_times": {"this_property": ["r²SCAN+rVV10 single point with electric field gradients (58 atoms, 72 k-points): 37 s on 16 vCPUs (AMD EPYC).", "r²SCAN+rVV10 single point (58 atoms, 72 k-points): 50 s on 16 vCPUs (AMD EPYC).", "Together these used 23 vCPU-minutes."]}}